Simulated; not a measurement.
{"material": "R-3m PdCoO₂(01-12) on Ccce AuSn₄(010)", "family": "joints between two conductors", "design": {"substrate": "AuSn4", "film": "PdCoO2", "fit": 1}, "method": "One abrupt interface between two stoichiometric slabs in vacuum, at 0 K, with the film strained to the substrate. Each crystal was relaxed beforehand in r²SCAN+rVV10 in VASP. The learned potential PET-MAD ranked its faces and endings, and with D3 chose the arrangement, and but for a ferromagnet set the film's thinning and inner displacements and each slab's far face, which DFT holds as they are. r²SCAN+rVV10 in our DFT code (PAW, 480 eV, dipole correction) relaxed up to 6 Å on each side of the interface, and the same atoms of each slab alone, for up to three pairs of endings. The values are those of the pair with the highest work of separation less what its two cuts cost in the potential.", "check_against_measurements": {"summary": "The works were compared with published values for 30 pairs. The 6 pairs of solid elements, whose values rest on estimated surface energies, were 0.27 J/m² off (root mean square), but the 24 of a metal on a carbide, nitride or boride, mostly measured as liquid drops and then raised by 28% (the median by which the solid metals' calculated surface energies exceed their liquids' measured surface tensions), were 1.3 J/m² too high on average, and their differences hardly beat predicting none (1.15 against 1.26 J/m²). The work functions of 41 faces, nearly all of elements, were 0.31 eV off, and 0.11 eV too low on average. Works between other compounds, and the distance, are unchecked. About a fifth of the library was added after this comparison: most of its magnets, ordered alloys and semimetals, every crystal of over 24 atoms, and those with Pr, Nd or a noble gas.", "properties": {"work of separation": {"bar": "missed, with an error in a change of 1.18 J/m², against a bar of 0.45 and 1.44 for predicting no change", "least_change_taken_as_resolved": "1.45 J/m²"}, "contact potential": {"bar": "missed, with an error in a change of 0.41 eV, against a bar of 0.30 and 0.82 for predicting no change", "least_change_taken_as_resolved": "0.45 eV"}}}, "warnings": ["Nothing tests whether the two crystals would react, or whether this interface could be grown. Other faces, endings or oxygen contents can give very different values."], "caution": "Some of these results are doubtful; see the notes after them.", "substrate": {"formula": "AuSn4", "space_group": "Ccce", "lattice_lengths_A": [6.533, 11.803, 6.516], "face": "(010)", "cells_in_the_ending": 1, "outer_planes_before_relaxing": "Au, Sn₄ at 1.5 Å", "bare_work_function_eV": 4.35}, "film": {"formula": "PdCoO2", "space_group": "R-3m", "lattice_lengths_A": [2.817, 2.817, 17.74], "face": "(01-12)", "cells_in_the_ending": 1, "outer_planes_before_relaxing": "O, PdCo at 0.5 Å, O at 1.1 Å, O at 2.4 Å", "bare_work_function_eV": 5.12}, "fit": "5 cells of PdCoO₂(01-12) on 2 of AuSn₄(010), with [20-2-1] along [100], in 85.1 Å² and 140 atoms; the film is strained by +3.5% and −4.8% in the plane and +1.3% along its normal", "values": {"work_of_separation_J_per_m2": 1.29, "shortest_distance_across_A": 2.14, "contact_potential_eV": 0.77}, "standard_errors": {}, "definitions": {"work_of_separation_J_per_m2": "The energy to part the interface into two relaxed slabs, with the film still strained.", "shortest_distance_across_A": "The shortest distance between an atom of the substrate and one of the film.", "contact_potential_eV": "The film's work function less the substrate's, on the bare faces that join."}, "search": ["the learned potential PET-MAD, with D3's dispersion, relaxed 32 placings, and has a work of separation of 1.45 J/m² for this one", "AuSn₄ ends, before relaxing and in one cell of its face, in Au, Sn₄ at 1.5 Å", "PdCoO₂ ends, before relaxing and in one cell of its face, in O, PdCo at 0.5 Å, O at 1.1 Å, O at 2.4 Å"], "other_endings": [], "bonding": "shortest distance across 2.14 Å (O–Sn, the film's atom first); contacts within 1.17 times their covalent radii and 0.7 Å of both atoms' shortest: O–Sn 5.9 per nm² at 2.14–2.20 Å, Co–Sn 3.5 per nm² at 2.69–2.96 Å, Co–Au 2.3 per nm² at 2.70–2.86 Å, Pd–Sn 7.0 per nm² at 2.73–3.10 Å, Pd–Au 4.7 per nm² at 3.00–3.06 Å", "structure": {"cell_A": [[0.0, 6.533, 0.0], [-13.031, 0.0, 0.0], [0.0, 0.0, 35.84]], "symbols": "Au Sn Sn Sn Sn Sn Sn Sn Sn Au Au Sn Sn Sn Sn Sn Sn Sn Sn Au Au Sn Sn Sn Sn Sn Sn Sn Sn Au Au Sn Sn Sn Sn Sn Sn Sn Sn Au O Co Pd O O Co Pd O O Co Pd O O Co Pd O O Co Pd O O Co Pd O O Co Pd O O Co Pd O O Co Pd O O Co Pd O O Co Pd O O Co Pd O O Co Pd O O Co Pd O O Co Pd O O Co Pd O O Co Pd O O Co Pd O O Co Pd O O Co Pd O O Co Pd O O Co Pd O O Co Pd O O Co Pd O O Co Pd O", "substrate_atoms": 40, "positions_from_the_learned_potential_A": [[-6.52, 6.52, 6.97], [-1.82, 4.67, 7.41], [-4.71, 1.85, 7.41], [-1.86, 1.82, 7.35], [-4.66, 4.7, 7.35], [-1.07, 5.46, 10.22], [-5.44, 1.08, 10.21], [-2.18, 2.19, 10.24], [-4.34, 4.35, 10.25], [-6.52, 3.27, 11.77], [-3.26, 0.0, 11.77], [-1.13, 1.11, 13.6], [-5.44, 5.44, 13.58], [-2.14, 4.4, 13.22], [-4.32, 2.17, 13.2], [-3.33, 3.67, 16.06], [-7.87, 4.31, 16.6], [-2.83, 0.21, 16.68], [-5.62, 1.62, 15.97], [-5.38, 5.47, 16.49], [-0.0, 6.52, 6.97], [-8.33, 4.67, 7.41], [-11.22, 1.85, 7.41], [-8.38, 1.82, 7.35], [-11.18, 4.7, 7.35], [-7.59, 5.46, 10.22], [-11.96, 1.08, 10.21], [-8.7, 2.19, 10.24], [-10.85, 4.35, 10.25], [0.0, 3.27, 11.77], [-9.77, 0.0, 11.77], [-7.63, 1.05, 13.21], [-11.99, 5.56, 13.19], [-8.59, 4.37, 13.43], [-10.91, 2.32, 13.55], [-8.59, 1.39, 16.09], [-0.28, 4.17, 16.03], [-10.63, 5.74, 15.95], [-13.01, 1.19, 16.62], [-10.76, 2.99, 16.55], [-11.41, 1.06, 28.87], [-0.12, 1.27, 28.27], [-10.6, 5.95, 28.22], [-12.35, 2.93, 27.74], [-12.95, 0.87, 26.49], [-12.12, 2.46, 25.92], [-12.12, 5.73, 25.9], [-0.86, 2.75, 25.33], [-11.87, 1.97, 24.11], [-0.61, 2.26, 23.54], [-11.04, 0.3, 23.54], [-12.82, 3.85, 22.95], [-0.36, 1.75, 21.74], [-12.56, 3.35, 21.15], [-12.55, 0.07, 21.18], [-11.73, 4.94, 20.56], [-12.3, 2.83, 19.37], [-11.44, 4.38, 18.71], [-11.42, 1.14, 18.82], [-10.61, 5.97, 18.09], [-8.81, 2.36, 28.87], [-10.54, 2.58, 28.27], [-7.99, 0.73, 28.22], [-9.75, 4.24, 27.74], [-10.34, 2.18, 26.49], [-9.51, 3.77, 25.92], [-9.51, 0.5, 25.9], [-11.28, 4.05, 25.33], [-9.26, 3.28, 24.11], [-11.04, 3.56, 23.54], [-8.44, 1.6, 23.54], [-10.21, 5.16, 22.95], [-10.79, 3.06, 21.74], [-9.95, 4.66, 21.15], [-9.94, 1.38, 21.19], [-9.12, 6.25, 20.57], [-9.69, 4.14, 19.37], [-8.84, 5.69, 18.7], [-8.85, 2.44, 18.81], [-8.01, 0.73, 18.06], [-6.2, 3.67, 28.87], [-7.94, 3.88, 28.27], [-5.39, 2.03, 28.22], [-7.14, 5.54, 27.74], [-7.74, 3.48, 26.49], [-6.9, 5.08, 25.92], [-6.91, 1.81, 25.9], [-8.68, 5.36, 25.33], [-6.66, 4.58, 24.11], [-8.43, 4.87, 23.54], [-5.83, 2.91, 23.54], [-7.6, 6.47, 22.95], [-8.18, 4.37, 21.74], [-7.35, 5.96, 21.15], [-7.34, 2.68, 21.17], [-6.52, 1.02, 20.55], [-7.09, 5.44, 19.36], [-6.23, 0.45, 18.69], [-6.23, 3.74, 18.79], [-5.4, 2.04, 18.07], [-3.59, 4.98, 28.87], [-5.33, 5.19, 28.27], [-2.78, 3.34, 28.22], [-4.53, 0.32, 27.74], [-5.13, 4.79, 26.49], [-4.3, 6.38, 25.92], [-4.3, 3.11, 25.9], [-6.07, 0.13, 25.33], [-4.05, 5.89, 24.11], [-5.83, 6.18, 23.54], [-3.22, 4.22, 23.54], [-5.0, 1.24, 22.95], [-5.58, 5.67, 21.74], [-4.75, 0.74, 21.15], [-4.74, 3.99, 21.19], [-3.92, 2.33, 20.58], [-4.49, 0.21, 19.37], [-3.64, 1.76, 18.71], [-3.65, 5.04, 18.83], [-2.8, 3.34, 18.1], [-0.99, 6.28, 28.87], [-2.72, 6.5, 28.27], [-0.17, 4.65, 28.22], [-1.93, 1.62, 27.74], [-2.52, 6.1, 26.49], [-1.69, 1.16, 25.92], [-1.69, 4.42, 25.9], [-3.47, 1.44, 25.33], [-1.45, 0.66, 24.11], [-3.22, 0.95, 23.54], [-0.62, 5.52, 23.54], [-2.39, 2.54, 22.95], [-2.97, 0.44, 21.74], [-2.14, 2.04, 21.15], [-2.13, 5.29, 21.18], [-1.31, 3.63, 20.56], [-1.88, 1.52, 19.37], [-1.03, 3.08, 18.72], [-1.04, 6.35, 18.8], [-0.2, 4.66, 18.1]], "relaxed_positions_A": [[-6.52, 6.52, 6.97], [-1.82, 4.67, 7.41], [-4.71, 1.85, 7.41], [-1.86, 1.82, 7.35], [-4.66, 4.7, 7.35], [-1.07, 5.46, 10.22], [-5.44, 1.08, 10.21], [-2.18, 2.19, 10.24], [-4.34, 4.35, 10.25], [-6.52, 3.27, 11.77], [-3.26, 0.0, 11.77], [-1.1, 1.13, 13.6], [-5.45, 5.41, 13.58], [-2.14, 4.43, 13.2], [-4.32, 2.16, 13.16], [-3.25, 3.64, 16.07], [-7.87, 4.3, 16.58], [-2.81, 0.15, 16.73], [-5.53, 1.62, 15.99], [-5.37, 5.44, 16.46], [-0.0, 6.52, 6.97], [-8.33, 4.67, 7.41], [-11.22, 1.85, 7.41], [-8.38, 1.82, 7.35], [-11.18, 4.7, 7.35], [-7.59, 5.46, 10.22], [-11.96, 1.08, 10.21], [-8.7, 2.19, 10.24], [-10.85, 4.35, 10.25], [0.0, 3.27, 11.77], [-9.77, 0.0, 11.77], [-7.6, 1.03, 13.18], [-12.01, 5.53, 13.19], [-8.62, 4.34, 13.39], [-10.88, 2.27, 13.49], [-8.48, 1.4, 16.04], [-0.23, 4.2, 16.0], [-10.57, 5.77, 15.96], [-13.01, 1.24, 16.63], [-10.7, 2.99, 16.52], [-11.4, 1.05, 28.89], [-0.11, 1.26, 28.29], [-10.59, 5.94, 28.23], [-12.34, 2.92, 27.76], [-12.94, 0.86, 26.5], [-12.11, 2.45, 25.94], [-12.11, 5.72, 25.91], [-0.85, 2.73, 25.35], [-11.86, 1.96, 24.13], [-0.61, 2.25, 23.55], [-11.03, 0.28, 23.56], [-12.81, 3.84, 22.97], [-0.35, 1.75, 21.76], [-12.56, 3.34, 21.17], [-12.55, 0.06, 21.19], [-11.72, 4.93, 20.56], [-12.28, 2.82, 19.39], [-11.43, 4.36, 18.73], [-11.41, 1.13, 18.84], [-10.6, 5.97, 18.11], [-8.8, 2.35, 28.89], [-10.53, 2.56, 28.29], [-7.98, 0.71, 28.23], [-9.74, 4.22, 27.76], [-10.33, 2.16, 26.5], [-9.5, 3.76, 25.94], [-9.5, 0.49, 25.91], [-11.28, 4.04, 25.35], [-9.26, 3.26, 24.13], [-11.03, 3.55, 23.55], [-8.43, 1.59, 23.56], [-10.2, 5.15, 22.97], [-10.78, 3.06, 21.76], [-9.95, 4.65, 21.17], [-9.94, 1.37, 21.2], [-9.12, 6.25, 20.57], [-9.68, 4.13, 19.39], [-8.82, 5.67, 18.7], [-8.85, 2.43, 18.85], [-8.01, 0.74, 18.09], [-6.19, 3.66, 28.89], [-7.93, 3.87, 28.29], [-5.38, 2.02, 28.23], [-7.13, 5.53, 27.76], [-7.73, 3.47, 26.5], [-6.9, 5.06, 25.94], [-6.9, 1.8, 25.91], [-8.67, 5.35, 25.35], [-6.65, 4.57, 24.13], [-8.42, 4.86, 23.55], [-5.82, 2.9, 23.56], [-7.6, 6.46, 22.97], [-8.17, 4.36, 21.76], [-7.35, 5.96, 21.16], [-7.34, 2.68, 21.17], [-6.51, 1.02, 20.55], [-7.08, 5.43, 19.39], [-6.23, 0.44, 18.72], [-6.23, 3.74, 18.81], [-5.4, 2.05, 18.1], [-3.58, 4.97, 28.89], [-5.32, 5.18, 28.29], [-2.77, 3.33, 28.23], [-4.52, 0.3, 27.76], [-5.12, 4.78, 26.5], [-4.29, 6.37, 25.94], [-4.29, 3.1, 25.91], [-6.06, 0.12, 25.35], [-4.04, 5.88, 24.13], [-5.82, 6.16, 23.55], [-3.21, 4.2, 23.56], [-4.99, 1.23, 22.98], [-5.57, 5.67, 21.76], [-4.74, 0.74, 21.17], [-4.73, 3.98, 21.21], [-3.91, 2.33, 20.59], [-4.48, 0.2, 19.4], [-3.62, 1.75, 18.73], [-3.65, 5.03, 18.88], [-2.8, 3.35, 18.14], [-0.98, 6.27, 28.89], [-2.72, 6.48, 28.29], [-0.16, 4.63, 28.23], [-1.92, 1.61, 27.76], [-2.52, 6.08, 26.5], [-1.68, 1.14, 25.94], [-1.68, 4.41, 25.91], [-3.46, 1.43, 25.35], [-1.44, 0.65, 24.13], [-3.21, 0.94, 23.55], [-0.61, 5.51, 23.56], [-2.38, 2.54, 22.98], [-2.97, 0.44, 21.76], [-2.13, 2.04, 21.17], [-2.13, 5.29, 21.2], [-1.3, 3.63, 20.57], [-1.87, 1.51, 19.4], [-1.01, 3.05, 18.73], [-1.02, 6.34, 18.84], [-0.19, 4.65, 18.11]], "largest_force_eV_per_A": 0.01}, "notes_on_the_results": {"warnings": ["The interface has rearranged, moving an atom of Au in AuSn₄ by 3.3 Å. The work includes that, and another search could end elsewhere."]}, "run_times": ["structure search with the learned potential PET-MAD and D3 (140 atoms): 369 s on 16 vCPUs (AMD EPYC).", "r²SCAN+rVV10 relaxation of a slab in our DFT code, 3 runs (40 to 140 atoms): 74 to 396 s each on 16 vCPUs (AMD EPYC).", "r²SCAN+rVV10 single point of a slab in our DFT code (140 atoms): 257 s on 60 vCPUs (AMD EPYC).", "r²SCAN+rVV10 single point of a slab in our DFT code, 2 runs (40 to 100 atoms): 80 to 160 s each on 16 vCPUs (AMD EPYC, Intel Xeon)."]}